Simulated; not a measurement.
{"formula": "La8Mg2Al", "space_group": "C2/m", "property": "electric field gradients and quadrupole couplings", "method": {"name": "r²SCAN", "program": "dft", "known_error": "In our tests on 74 crystals, 83 quadrupole couplings of various elements lay typically 10% from the measured ones, and within 25% four times in five, though small ones can be far off."}, "notes": ["The gradients are for atoms at rest. Vzz is the tensor's principal value of largest size. A coupling is the size of eQVzz/h, for the isotope's tabulated quadrupole moment Q (Stone, IAEA, INDC(NDS)-0833, 2021). A site's number counts its element's sites in the structure's order."], "caution": "Some of these results are doubtful; see the notes after them.", "structure": {"cell": {"a": 17.216, "b": 5.554, "c": 9.027, "beta": 120.92}, "sites": [["La", "4i", 0.0868, 0, 0.4342], ["La", "4i", 0.1796, 0, 0.9531], ["La", "4i", 0.3688, 0, 0.821], ["La", "4i", 0.4275, 0, 0.2797], ["Mg", "4i", 0.2692, 0, 0.3883], ["Al", "2a", 0, 0, 0]], "relaxed_in": "r²SCAN", "starting_structure": "a calculated one from the Alexandria database"}, "values": {"sites": {"La1": {"Vzz_1e21_V_per_m2": 8.33, "asymmetry": 0.12, "isotope": "139La", "quadrupole_coupling_size_MHz": 41.5, "highest_NQR_line_MHz": 8.88}, "La2": {"Vzz_1e21_V_per_m2": 17.6, "asymmetry": 0.68, "isotope": "139La", "quadrupole_coupling_size_MHz": 87.6, "highest_NQR_line_MHz": 17.8}, "La3": {"Vzz_1e21_V_per_m2": 5.36, "asymmetry": 0.39, "isotope": "139La", "quadrupole_coupling_size_MHz": 26.7, "highest_NQR_line_MHz": 5.63}, "La4": {"Vzz_1e21_V_per_m2": -11.3, "asymmetry": 0.31, "isotope": "139La", "quadrupole_coupling_size_MHz": 56.3, "highest_NQR_line_MHz": 12.0}, "Mg": {"Vzz_1e21_V_per_m2": 0.2, "asymmetry": 0.82, "isotope": "25Mg", "quadrupole_coupling_size_MHz": 0.948, "highest_NQR_line_MHz": 0.258}, "Al": {"Vzz_1e21_V_per_m2": 0.49, "asymmetry": 0.9, "Vzz_axis": "at 60° to its shortest bond (to La)", "isotope": "27Al", "quadrupole_coupling_size_MHz": 1.72, "highest_NQR_line_MHz": 0.464}}}, "ground_state": {"method": "r²SCAN", "program": "dft", "energy_above_hull_meV_per_atom": 47, "magnetic_order": "none"}, "notes_on_the_results": {"notes": ["By Löwdin's projections, Al's p orbital along the axis of Vzz holds 0.75 electrons, and the two across it 0.79 each on average. These counts move charge from anions to cations, so they compare only between sites with like neighbours, and to about 0.03 electron. In our tests an imbalance of under 0.2 electron followed the gradient poorly.", "At La1, La2, La3, La4 and Mg, a coarser mesh of k-points may change the gradient by up to a quarter, or by 0.04 × 10²¹ V/m² where it is small.", "Where the asymmetry is near 1, Vzz's sign and axis say little."]}, "run_times": {"this_property": ["r²SCAN single point with electric field gradients, 2 runs (11 atoms): 13 s (240 k-points) and 17 s (560 k-points) on 16 vCPUs.", "r²SCAN single point (11 atoms, 240 k-points): 20 s on 16 vCPUs (AMD EPYC).", "Together these used 13 vCPU-minutes."]}}